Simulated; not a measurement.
{"formula": "K2AgF4", "space_group": "P2_1/c", "property": "relaxed structure and formation energy", "method": {"name": "r²SCAN", "program": "dft", "known_error": "On oxides and halides in our tests, it missed measured formation enthalpies by 0.07 eV per atom and volumes by 1% on average. Its competing phases and elements may have used any of our builds. Put on one zero, their energies agreed within 0.13 meV per atom in nine of ten, but about one magnetic run in fifty ended in another state."}, "notes": ["A learned potential took the relaxation's first steps, and DFT finished it. No distortion of lower symmetry was looked for, except any that an order of spins or orbitals brings, so the crystal may be unstable against one.", "The hull is built from a list of measured and predicted phases of these elements, in the same method. Most of those were relaxed by a learned potential and then loosely by DFT, which in a few left the potential's cell as it was.", "In our tests the cohesive energies of 22 transition metals missed by 0.4 eV per atom on average, and a compound carries its elements' errors in proportion.", "A label such as F1 counts that element's sites, in the structure's order.", "The formation energy is relative to bcc K, fcc Ag and F₂ molecules.", "r²SCAN can choose the wrong magnetic order, or give one to a crystal that really has none."], "caution": "Some of these results are doubtful; see the notes after them.", "values": {"formation_energy_eV_per_atom": -2.307, "energy_above_hull_meV_per_atom": 0, "cohesive_energy_eV_per_atom": 3.46, "band_gap_eV": 1.28, "gap_is_direct": false, "least_direct_gap_eV": 1.75, "density_g_per_cm3": 3.59, "volume_Å3_per_atom": 17.31, "magnetic_order": "ferromagnetic", "kind_of_order_is_decided_in_this_method": false, "net_moment_μB_per_formula_unit": 1.0, "dimensions_of_bonding": 3, "is_polar": false, "nearest_neighbours_Å": {"Ag–F": 2.09, "K–F": 2.61}, "neighbours": {"K": "7 F at 2.61 to 2.83 Å", "Ag": "6 F (2 at 2.09, 2 at 2.12 and 2 at 2.72 Å)", "F1": "1 Ag at 2.09 Å and 4 K (2 at 2.61, 1 at 2.66 and 1 at 2.68 Å)", "F2": "2 Ag at 2.12 and 2.72 Å and 3 K (1 at 2.67, 1 at 2.73 and 1 at 2.83 Å)"}, "shortest_distances_of_other_pairs_Å": {"K–K": 3.48, "K–Ag": 3.72, "Ag–Ag": 3.75}, "lowest_mixture_of_other_formulas": [{"formula": "KAgF3", "space_group": "Pnma", "share_of_atoms": 0.714, "formation_energy_eV_per_atom": -2.045, "structure_is_from": "the Materials Project"}, {"formula": "KF", "space_group": "Fm-3m", "share_of_atoms": 0.286, "formation_energy_eV_per_atom": -2.929, "structure_is_from": "the Materials Project"}], "energy_above_that_mixture_meV_per_atom": -10}, "measured": ["Measured on K2AgF4 (Cmce): volume 17.95 Å³/atom (200 K, diffraction)."], "structure": {"cell": {"a": 3.75, "b": 10.12, "c": 6.388, "beta": 91.57}, "sites": [["K", "4e", 0.4829, 0.1822, 0.5827], ["Ag", "2a", 0, 0, 0], ["F", "4e", 0.0136, 0.6904, 0.6271], ["F", "4e", 0.4072, 0.0536, 0.2198]], "relaxed_in": "r²SCAN", "before_relaxation": {"source": "a calculated one from the Materials Project", "space_group": "P2_1/c", "cell": {"a": 3.738, "b": 10.146, "c": 6.379, "beta": 91.37}, "sites": [["K", "4e", 0.4795, 0.182, 0.5845], ["Ag", "2a", 0, 0, 0], ["F", "4e", 0.0172, 0.6904, 0.6246], ["F", "4e", 0.405, 0.0531, 0.2219]]}}, "notes_on_the_results": {"notes": ["Through its 6 F, Ag shares edges with 2 Ag. That count leaves out K.", "Another structure of this formula, a measured one (COD 7200988) in space group Cmce, lies 20 meV per atom above the crystal.", "The relaxed crystal is itself among the listed phases, one from the Materials Project, and the Materials Project or the COD lists a sample in its space group.", "The magnetic order is undecided, since the lowest states are too close to rank with confidence.", "The gap depends on the order: in r²SCAN and on the same k-points, another state, with opposed spins and no net moment, has a gap that is 0.06 eV wider.", "The band gap runs from the top of the valence bands at the zone-boundary point k = (0.5, 0, 0) in the majority spin to the bottom of the conduction bands at a point near k = (0.22, 0, −0.45) in the other. The least direct gap within one spin lies at Γ. Here k is in the reciprocal axes of the conventional cell.", "Without a U, the gap in r²SCAN of a compound with moments on an open d shell can be several times too narrow."]}, "run_times": {"relaxation_and_ground_state": ["r²SCAN single point, 6 runs (14 atoms): from 10 s (40 k-points, light settings) to 18 s (48 k-points, spin-polarised, light settings) on 4 vCPUs (AMD EPYC), summing to 94 s.", "r²SCAN single point, 9 runs (spin-polarised): from 9 s (28 atoms, 24 k-points, light settings) to 45 s (28 atoms, 84 k-points) on 16 vCPUs (AMD EPYC), summing to 2.5 min.", "r²SCAN relaxation (14 atoms, 36 k-points, spin-polarised, 5 steps): 12 s on 16 vCPUs (AMD EPYC).", "r²SCAN single point with band energies, 3 runs (14 atoms, 168 k-points, spin-polarised): from 17 s (bands at 40 k-points) to 27 s (bands at 109 k-points) on 16 vCPUs (AMD EPYC), summing to 63 s.", "Together these used 66 vCPU-minutes."]}}